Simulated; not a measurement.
{"material": "amorphous SiO₂/largely crystalline HfO₂ with an oxide layer of 75% Zr and 25% Na", "family": "dipole layers between amorphous silica and largely crystalline hafnia", "design": {"dopant": "Zr", "codopant": "Na", "share": 25}, "added_cations_1e14_per_cm2": {"Na": 1.81, "Zr": 5.44}, "method": "Learned potentials made this structure. NEP89 quenched the two films, and PET-MAD relaxed them, and then, with every mass set to 25 u, melted the middle of the stack at 5000 K, held it at 3200 K for 4.5 ps, cooled it to 1400 K in 9 ps and then to 100 K, and relaxed it. r²SCAN at 500 eV (PAW, Γ point, dipole correction) then relaxed it for up to 12 steps, towards 0.12 eV/Å. Atoms tagged 0 stayed where the potentials put them, and those tagged 2 moved as one body. The undoped stacks' and crystalline oxides' values were calculated beforehand in the DFT code, with the same PAW files. A threshold shift is the vacuum step of a blank, which is the same stack with a layer of HfO₂, less this stack's.", "check_against_measurements": "This method missed its check: for six elements, differences between mean shifts were 0.32 V off, where 0.25 was allowed and predicting no change gives 0.44. That supports a large change's direction, and not its size. The other quantities are unchecked. No measured shift was compared for Na. No measured shift was compared for Zr.", "limits": "There is no silicon channel, gate metal or fixed charge, and the layer was put at the interface by hand. The potentials have no explicit long-range electrostatics. PET-MAD's energies favour large dipoles more than r²SCAN's do, so it probably exaggerates differences between layers. The slab's free faces can set its gap. The melt's height is fixed by an assumed volume for each oxide, which the added thickness mostly repeats.", "note": "This is one small glass. Its step scatters from glass to glass by 0.6 to 1.2 V, depending on the layer, so only the mean of many is a prediction. A state's shares are as the DFT code divides it among the atoms, and another division would give other shares.", "zero_of_the_shifts": "The blank only adds HfO₂ to HfO₂, which should shift nothing, yet its vacuum step lies 0.26 ± 0.05 V from that of the stack with no layer, for an unknown cause. So the zero of these shifts is unsure by about that much, and those from the blank were mostly more negative than the measured ones.", "threshold_shift_of_all_cells_V": {"mean": -0.462, "standard_error": 0.076, "cells": 128, "mean_from_the_stack_with_no_layer": -0.198}, "r2SCAN": {"vacuum_step_hafnia_less_silica_eV": -1.689, "slab_gap_eV": 4.188, "highest_filled_state_shares": {"O": 0.94, "Si": 0.0, "Hf": 0.05, "Zr": 0.01, "Na": 0.0}, "lowest_empty_state_shares": {"O": 0.37, "Si": 0.0, "Hf": 0.16, "Zr": 0.46, "Na": 0.0}, "threshold_shift_V": -0.31, "largest_force_left_eV_per_angstrom": 0.278, "dopants": {"Na": {"effective_coordination_number": 3.65, "oxygen_bond_angstrom": 2.415, "share_of_its_oxygens_on_Si": 0.25, "share_of_its_oxygens_on_Hf": 0.75}, "Zr": {"effective_coordination_number": 5.41, "oxygen_bond_angstrom": 2.088, "share_of_its_oxygens_on_Si": 0.18, "share_of_its_oxygens_on_Hf": 0.82}}, "Si_O_Si_bridges": 44, "oxygens_on_one_Si": 8, "O_O_bonds": 0}, "HSE06_on_that_structure": {"vacuum_step_hafnia_less_silica_eV": -1.796, "slab_gap_eV": 5.273}, "structure_from_the_learned_potentials": {"cell_angstrom": [10.5, 10.5, 29.0], "elements": "O O O O Si O O Si O O O Si O O Si O O Si O O O O O O O O O O Si O Si O Si O O Si O Si O O O O Si O Si O O Si O O Si Si Si O O Si O O O O O Si Si O Si Si O Si Si Si O O O O O O O O O O O Hf Hf O Hf Hf O O O O O O O O O O O O O Hf O Hf O Hf O O O Hf O O O O Hf O O O O O Hf O Hf O Hf Hf Hf Hf Hf Hf Hf Hf O O O Hf Hf O O Hf O O O Hf O Hf O Zr O O Zr O Zr O Na O Zr O O Zr Zr Na O O O O O", "tags": "101111010100111100110011010010011000100010010101010101110000000101001001112111112221212111222121222222121211122211112212112111112122122222221112111111111111111111111", "positions_angstrom": [[0.977, 1.764, 10.099], [8.316, 8.392, 5.541], [4.836, 3.709, 11.94], [4.026, 1.263, 12.647], [10.486, 2.745, 10.949], [10.043, 5.455, 12.838], [6.318, 6.711, 5.362], [5.096, 2.127, 11.812], [1.421, 1.264, 5.616], [6.473, 0.007, 10.335], [6.534, 1.057, 6.041], [5.37, 5.598, 6.054], [3.958, 9.732, 10.242], [4.323, 5.226, 9.763], [7.301, 9.467, 11.21], [2.945, 5.507, 11.988], [9.181, 1.003, 5.682], [1.27, 0.757, 8.913], [8.651, 1.644, 14.13], [8.196, 10.236, 12.307], [0.269, 9.429, 5.817], [5.67, 9.144, 5.849], [7.946, 6.759, 12.577], [3.165, 7.52, 9.021], [2.613, 5.385, 7.657], [6.248, 8.584, 12.05], [7.86, 4.992, 8.218], [8.038, 2.604, 7.399], [4.384, 5.151, 11.382], [3.978, 0.631, 5.817], [2.709, 4.539, 6.273], [9.254, 6.108, 10.298], [2.698, 8.759, 9.981], [3.137, 3.019, 6.57], [5.168, 0.045, 8.114], [8.206, 8.943, 8.441], [1.465, 9.718, 9.493], [0.126, 0.5, 6.2], [1.202, 4.577, 5.681], [2.591, 0.856, 7.986], [0.961, 3.413, 12.036], [9.595, 8.329, 7.863], [6.825, 8.054, 6.124], [5.475, 6.151, 11.993], [2.78, 1.459, 6.485], [4.805, 1.789, 10.229], [8.992, 4.563, 5.879], [6.4, 7.169, 12.814], [10.44, 6.802, 5.888], [6.642, 1.916, 12.392], [10.389, 5.257, 6.361], [1.306, 8.291, 12.676], [3.793, 6.082, 8.498], [1.485, 7.195, 13.907], [9.644, 3.631, 9.885], [8.162, 1.323, 12.62], [3.939, 5.173, 5.385], [8.042, 10.459, 7.876], [7.034, 8.044, 7.752], [0.086, 0.824, 7.812], [4.993, 6.322, 7.455], [9.786, 8.22, 6.247], [7.77, 4.099, 6.869], [8.207, 8.756, 10.054], [9.235, 4.966, 9.088], [5.032, 0.276, 9.685], [6.305, 4.276, 6.21], [5.329, 0.082, 6.491], [9.397, 6.587, 11.872], [7.97, 1.132, 6.764], [10.423, 5.112, 7.996], [2.293, 8.137, 11.415], [4.429, 2.168, 15.219], [6.971, 10.202, 19.554], [5.647, 6.973, 23.584], [4.38, 6.968, 19.917], [4.96, 3.423, 19.882], [2.178, 1.839, 17.724], [4.443, 10.476, 19.931], [9.992, 1.52, 17.846], [8.41, 1.721, 21.821], [1.69, 8.718, 23.21], [4.276, 10.47, 22.11], [7.34, 4.939, 18.434], [9.524, 3.472, 22.11], [5.654, 5.293, 19.438], [5.688, 5.216, 21.628], [9.748, 6.956, 20.018], [1.726, 6.954, 19.562], [9.744, 5.37, 17.942], [8.089, 6.968, 23.636], [2.837, 10.469, 23.634], [3.161, 5.22, 21.822], [5.04, 1.17, 17.707], [0.396, 6.971, 23.582], [1.792, 8.653, 17.659], [5.647, 3.469, 23.585], [0.44, 8.718, 21.625], [2.838, 3.469, 23.638], [1.689, 5.219, 23.21], [8.089, 10.469, 23.634], [6.942, 8.718, 23.211], [7.564, 2.027, 18.78], [1.69, 1.717, 23.21], [1.761, 3.509, 19.763], [0.438, 5.22, 21.624], [6.958, 6.998, 19.884], [0.578, 8.697, 19.459], [7.341, 3.145, 16.267], [3.16, 1.72, 21.821], [8.412, 8.718, 21.821], [8.409, 5.22, 21.82], [9.897, 1.133, 15.67], [8.072, 0.45, 16.487], [1.933, 5.178, 17.629], [4.412, 8.75, 17.94], [8.088, 3.471, 23.637], [5.688, 1.711, 21.628], [3.069, 1.012, 14.36], [0.437, 1.71, 21.626], [3.133, 6.876, 18.024], [5.755, 10.068, 15.334], [6.94, 1.717, 23.212], [1.767, 8.675, 15.502], [5.755, 8.604, 19.476], [0.678, 5.151, 19.464], [0.776, 1.823, 19.509], [8.669, 3.504, 17.823], [4.275, 3.47, 22.114], [5.801, 1.584, 19.552], [2.838, 6.969, 23.635], [5.688, 8.717, 21.627], [9.73, 3.44, 19.796], [9.526, 10.47, 22.109], [6.941, 5.219, 23.212], [3.16, 8.719, 21.82], [0.397, 3.471, 23.58], [4.276, 6.971, 22.111], [5.648, 10.47, 23.583], [0.397, 10.47, 23.582], [9.826, 0.022, 20.014], [8.553, 0.053, 18.398], [9.461, 8.694, 18.185], [9.526, 6.97, 22.108], [10.306, 7.959, 12.062], [8.397, 6.853, 18.479], [6.008, 7.166, 14.394], [1.351, 1.816, 14.983], [1.492, 5.001, 13.158], [6.856, 8.052, 17.52], [6.174, 1.485, 16.049], [10.139, 3.364, 16.196], [4.541, 5.079, 15.4], [1.794, 9.619, 13.55], [1.626, 3.454, 16.467], [0.131, 9.828, 15.699], [1.778, 10.455, 19.526], [5.438, 8.315, 16.026], [3.175, 0.03, 18.054], [8.637, 4.068, 14.368], [3.453, 7.416, 15.974], [3.079, 10.167, 15.888], [9.27, 1.963, 11.659], [2.314, 4.398, 14.864], [4.721, 5.674, 17.716]]}, "structure_after_r2SCAN": {"cell_angstrom": [10.5, 10.5, 29.0], "elements": "O O O O Si O O Si O O O Si O O Si O O Si O O O O O O O O O O Si O Si O Si O O Si O Si O O O O Si O Si O O Si O O Si Si Si O O Si O O O O O Si Si O Si Si O Si Si Si O O O O O O O O O O O Hf Hf O Hf Hf O O O O O O O O O O O O O Hf O Hf O Hf O O O Hf O O O O Hf O O O O O Hf O Hf O Hf Hf Hf Hf Hf Hf Hf Hf O O O Hf Hf O O Hf O O O Hf O Hf O Zr O O Zr O Zr O Na O Zr O O Zr Zr Na O O O O O", "tags": "101111010100111100110011010010011000100010010101010101110000000101001001112111112221212111222121222222121211122211112212112111112122122222221112111111111111111111111", "positions_angstrom": [[0.999, 1.795, 10.073], [8.316, 8.392, 5.541], [4.732, 3.653, 11.941], [4.039, 1.183, 12.607], [10.303, 2.562, 10.866], [9.78, 5.401, 12.786], [6.318, 6.711, 5.362], [5.05, 2.091, 11.757], [1.421, 1.264, 5.616], [6.379, 0.0, 10.324], [6.534, 1.057, 6.041], [5.37, 5.598, 6.054], [3.853, 9.753, 10.223], [4.326, 5.232, 9.76], [7.123, 9.368, 11.146], [2.659, 5.231, 11.77], [9.181, 1.003, 5.682], [1.27, 0.757, 8.913], [8.783, 1.585, 13.793], [7.908, 10.064, 12.367], [0.269, 9.429, 5.817], [5.67, 9.144, 5.849], [7.71, 6.747, 12.446], [3.185, 7.545, 8.938], [2.613, 5.385, 7.657], [5.974, 8.447, 11.786], [7.86, 4.992, 8.218], [8.038, 2.604, 7.399], [4.192, 5.053, 11.363], [3.978, 0.631, 5.817], [2.709, 4.539, 6.273], [9.169, 6.111, 10.251], [2.645, 8.733, 9.905], [3.137, 3.019, 6.57], [5.168, 0.045, 8.114], [8.206, 8.943, 8.441], [1.407, 9.705, 9.458], [0.126, 0.5, 6.2], [1.202, 4.577, 5.681], [2.591, 0.856, 7.986], [0.521, 3.156, 12.171], [9.595, 8.329, 7.863], [6.825, 8.054, 6.124], [5.136, 6.068, 12.164], [2.78, 1.459, 6.485], [4.728, 1.8, 10.175], [8.992, 4.563, 5.879], [6.166, 7.151, 12.724], [10.44, 6.802, 5.888], [6.61, 1.929, 12.292], [10.389, 5.257, 6.361], [1.164, 8.147, 12.485], [3.793, 6.082, 8.498], [1.303, 6.983, 13.659], [9.586, 3.62, 9.884], [8.069, 1.173, 12.41], [3.939, 5.173, 5.385], [8.042, 10.459, 7.876], [7.034, 8.044, 7.752], [0.086, 0.824, 7.812], [4.993, 6.322, 7.455], [9.786, 8.22, 6.247], [7.77, 4.099, 6.869], [8.141, 8.744, 10.044], [9.235, 4.966, 9.088], [4.946, 0.279, 9.663], [6.305, 4.276, 6.21], [5.329, 0.082, 6.491], [9.198, 6.559, 11.823], [7.97, 1.132, 6.764], [10.423, 5.112, 7.996], [2.169, 7.977, 11.25], [4.029, 2.189, 15.3], [6.528, 9.903, 19.261], [5.1, 6.549, 23.234], [3.918, 6.542, 19.588], [4.488, 3.014, 19.534], [1.687, 1.361, 17.551], [3.957, 10.078, 19.651], [9.434, 1.052, 17.53], [7.862, 1.297, 21.471], [1.142, 8.294, 22.86], [3.728, 10.046, 21.761], [6.908, 4.548, 18.099], [8.976, 3.048, 21.761], [5.207, 4.873, 19.097], [5.14, 4.792, 21.278], [9.219, 6.545, 19.654], [1.248, 6.562, 19.282], [9.293, 5.037, 17.551], [7.542, 6.544, 23.286], [2.29, 10.045, 23.284], [2.613, 4.796, 21.472], [4.512, 0.708, 17.452], [-0.151, 6.547, 23.232], [1.37, 8.247, 17.392], [5.1, 3.045, 23.236], [-0.108, 8.294, 21.275], [2.29, 3.045, 23.288], [1.142, 4.795, 22.86], [7.541, 10.045, 23.284], [6.394, 8.294, 22.861], [6.87, 1.661, 18.017], [1.142, 1.293, 22.86], [1.176, 3.091, 19.418], [-0.11, 4.796, 21.274], [6.479, 6.618, 19.475], [0.089, 8.287, 19.132], [7.109, 2.985, 15.776], [2.613, 1.296, 21.472], [7.864, 8.294, 21.471], [7.862, 4.796, 21.47], [9.735, 0.858, 15.394], [7.652, 0.141, 15.979], [1.522, 4.825, 17.397], [3.958, 8.354, 17.733], [7.541, 3.047, 23.288], [5.14, 1.287, 21.278], [3.133, 0.725, 14.3], [-0.11, 1.286, 21.276], [2.73, 6.484, 17.755], [5.066, 10.204, 14.923], [6.393, 1.293, 22.862], [1.45, 8.377, 15.271], [5.331, 8.264, 19.184], [0.2, 4.784, 19.109], [0.218, 1.369, 19.172], [8.296, 3.16, 17.454], [3.727, 3.046, 21.764], [5.323, 1.172, 19.211], [2.29, 6.545, 23.286], [5.141, 8.293, 21.278], [9.152, 3.012, 19.429], [8.978, 10.046, 21.759], [6.393, 4.795, 22.862], [2.613, 8.295, 21.471], [-0.15, 3.047, 23.23], [3.728, 6.547, 21.761], [5.1, 10.046, 23.234], [-0.151, 10.046, 23.232], [9.236, -0.433, 19.619], [8.022, -0.49, 17.892], [9.059, 8.252, 17.754], [8.978, 6.546, 21.759], [10.127, 7.913, 11.96], [7.921, 6.483, 18.091], [5.831, 7.338, 14.296], [1.267, 1.435, 14.849], [1.232, 4.829, 13.032], [6.451, 8.079, 17.25], [5.899, 1.375, 15.981], [10.008, 2.97, 16.074], [4.299, 4.715, 15.112], [1.666, 9.416, 13.39], [1.505, 3.056, 16.244], [-0.181, 9.505, 15.44], [1.245, 10.014, 19.321], [4.902, 8.368, 15.762], [2.695, -0.39, 17.884], [8.49, 3.86, 14.075], [3.178, 7.123, 15.709], [2.821, 9.752, 15.77], [9.085, 1.547, 11.207], [2.036, 4.205, 14.691], [4.263, 5.211, 17.408]]}, "run_times": ["melt and quench of 2 cells with the learned potential PET-MAD, 64 runs (165 atoms): 2,110 to 6,546 s each on 4 vCPUs (AMD EPYC, Intel Xeon).", "r²SCAN relaxation, 128 runs (165 atoms): 109 to 1,124 s each on 16 vCPUs (AMD EPYC, Intel Xeon).", "HSE06 single point, 4 runs (165 atoms): 453 to 757 s each on 16 vCPUs (AMD EPYC)."]}